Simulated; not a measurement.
{"material": "amorphous SiO₂/largely crystalline HfO₂ with an oxide layer of 50% Mo and 50% Ta", "family": "dipole layers between amorphous silica and largely crystalline hafnia", "design": {"dopant": "Mo", "codopant": "Ta", "share": 50}, "added_cations_1e14_per_cm2": {"Mo": 3.63, "Ta": 3.63}, "method": "Learned potentials made this structure. NEP89 quenched the two films, and PET-MAD relaxed them, and then, with every mass set to 25 u, melted the middle of the stack at 5000 K, held it at 3200 K for 4.5 ps, cooled it to 1400 K in 9 ps and then to 100 K, and relaxed it. r²SCAN at 500 eV (PAW, Γ point, dipole correction) then relaxed it for up to 12 steps, towards 0.12 eV/Å. Atoms tagged 0 stayed where the potentials put them, and those tagged 2 moved as one body. The undoped stacks' and crystalline oxides' values were calculated beforehand in the DFT code, with the same PAW files. A threshold shift is the vacuum step of a blank, which is the same stack with a layer of HfO₂, less this stack's.", "check_against_measurements": "This method missed its check: for six elements, differences between mean shifts were 0.32 V off, where 0.25 was allowed and predicting no change gives 0.44. That supports a large change's direction, and not its size. The other quantities are unchecked. No measured shift was compared for Mo.", "limits": "There is no silicon channel, gate metal or fixed charge, and the layer was put at the interface by hand. The potentials have no explicit long-range electrostatics. PET-MAD's energies favour large dipoles more than r²SCAN's do, so it probably exaggerates differences between layers. The slab's free faces can set its gap. The melt's height is fixed by an assumed volume for each oxide, which the added thickness mostly repeats.", "note": "This is one small glass. Its step scatters from glass to glass by 0.6 to 1.2 V, depending on the layer, so only the mean of many is a prediction. A state's shares are as the DFT code divides it among the atoms, and another division would give other shares.", "zero_of_the_shifts": "The blank only adds HfO₂ to HfO₂, which should shift nothing, yet its vacuum step lies 0.26 ± 0.05 V from that of the stack with no layer, for an unknown cause. So the zero of these shifts is unsure by about that much, and those from the blank were mostly more negative than the measured ones.", "threshold_shift_of_all_cells_V": {"mean": -0.344, "standard_error": 0.074, "cells": 125, "mean_from_the_stack_with_no_layer": -0.078}, "r2SCAN": {"vacuum_step_hafnia_less_silica_eV": -1.101, "slab_gap_eV": 2.52, "highest_filled_state_shares": {"O": 0.95, "Si": 0.0, "Hf": 0.04, "Ta": 0.0, "Mo": 0.0}, "lowest_empty_state_shares": {"O": 0.38, "Si": 0.0, "Hf": 0.02, "Ta": 0.06, "Mo": 0.53}, "threshold_shift_V": -0.443, "largest_force_left_eV_per_angstrom": 0.066, "dopants": {"Mo": {"effective_coordination_number": 4.0, "oxygen_bond_angstrom": 1.8, "share_of_its_oxygens_on_Si": 0.06, "share_of_its_oxygens_on_Hf": 0.56}, "Ta": {"effective_coordination_number": 4.8, "oxygen_bond_angstrom": 1.919, "share_of_its_oxygens_on_Si": 0.16, "share_of_its_oxygens_on_Hf": 0.63}}, "Si_O_Si_bridges": 45, "oxygens_on_one_Si": 6, "O_O_bonds": 0}, "structure_from_the_learned_potentials": {"cell_angstrom": [10.5, 10.5, 30.0], "elements": "O Si Si Si O O O Si O O O O O O O Si O O Si Si O O Si O O Si O O Si O Si O Si O Si O O O Si O O O O O Si Si O O O Si O O O O Si O O Si O O O O O Si O Si O Si Si Si O O O O O Hf O Hf O O Hf Hf Hf Hf Hf O O O Hf O O O O Hf O Hf O O O O O O O O O O O O O Hf O Hf Hf O Hf Hf O O O O Hf Hf O O O Hf O O Hf O Hf Hf Hf O O O Hf O O O O Hf O O O Ta O O Ta O Mo O O O O O O O O Ta O O O O O O Mo O Mo Mo Ta O O O", "tags": "111010100110101011000100100011101000011111101111011010101000010100111010111121111111212121222221221212221222122122211111211122211122221122122121111111111111111111111111111111", "positions_angstrom": [[3.565, 10.073, 11.109], [6.943, 8.489, 10.231], [3.041, 6.085, 10.136], [6.634, 8.382, 7.316], [5.365, 0.846, 12.516], [3.826, 2.789, 8.631], [9.654, 0.631, 11.421], [9.465, 2.589, 8.084], [0.504, 2.255, 7.62], [8.82, 0.947, 14.635], [1.822, 6.654, 9.26], [0.215, 10.23, 7.577], [7.049, 6.88, 10.108], [9.564, 5.928, 5.896], [5.769, 8.926, 11.201], [0.152, 10.073, 5.942], [9.954, 3.369, 11.788], [8.337, 9.013, 10.752], [8.408, 1.641, 5.647], [4.251, 2.934, 7.091], [5.741, 6.997, 7.318], [4.561, 8.976, 13.483], [5.97, 5.375, 7.239], [7.142, 5.053, 6.175], [5.189, 2.769, 10.738], [5.689, 0.572, 5.909], [8.088, 7.968, 6.773], [10.138, 7.206, 8.207], [2.266, 0.525, 11.125], [1.008, 5.292, 12.78], [5.918, 5.75, 9.949], [8.391, 1.663, 7.282], [3.679, 3.022, 10.217], [6.766, 9.087, 8.758], [2.854, 0.858, 5.955], [1.548, 0.157, 5.283], [4.211, 0.313, 5.239], [1.333, 0.56, 9.784], [0.307, 7.105, 9.665], [6.656, 9.668, 15.497], [4.479, 6.388, 9.484], [5.138, 1.416, 17.747], [2.989, 4.482, 10.412], [4.683, 4.481, 6.792], [9.707, 9.494, 11.367], [2.342, 6.206, 12.94], [5.606, 5.24, 11.451], [9.142, 2.353, 9.619], [3.076, 2.492, 6.03], [5.943, 2.298, 12.095], [10.166, 5.893, 10.597], [6.43, 4.784, 8.675], [0.267, 8.518, 10.539], [9.149, 4.119, 7.687], [5.194, 5.01, 13.016], [2.651, 0.53, 7.565], [2.832, 6.852, 11.549], [9.586, 7.378, 6.673], [9.504, 0.503, 5.248], [8.792, 3.213, 5.248], [6.974, 1.133, 5.058], [2.739, 2.078, 11.153], [6.045, 9.573, 6.403], [4.826, 9.843, 12.129], [5.433, 1.809, 6.946], [8.686, 4.574, 6.193], [7.545, 2.239, 11.792], [9.052, 2.126, 11.201], [10.15, 4.976, 11.943], [1.196, 0.878, 8.199], [7.438, 9.855, 13.033], [10.424, 8.464, 5.776], [10.44, 5.961, 19.715], [8.493, 0.076, 21.016], [1.476, 2.76, 21.311], [5.667, 7.928, 14.799], [10.207, 1.357, 23.127], [3.359, 4.147, 20.878], [5.084, 7.361, 16.529], [8.416, 4.849, 18.386], [6.255, 10.23, 17.485], [10.256, 4.241, 20.853], [10.204, 9.557, 20.842], [6.641, 9.394, 20.778], [6.707, 5.136, 24.515], [8.282, 8.037, 21.135], [4.958, 9.088, 24.88], [4.869, 5.333, 21.257], [4.958, 7.72, 23.409], [2.901, 10.487, 19.018], [3.202, 3.885, 22.929], [6.706, 6.603, 23.121], [10.21, 3.885, 22.932], [10.206, 5.134, 24.518], [3.205, 1.356, 23.124], [8.654, 1.636, 19.514], [4.954, 3.838, 24.88], [1.459, 9.084, 24.881], [6.008, 6.077, 13.914], [10.206, 6.604, 23.125], [8.519, 2.792, 21.192], [1.459, 3.837, 24.892], [1.456, 1.027, 24.942], [8.456, 1.031, 24.941], [9.843, 9.086, 12.967], [8.453, 6.282, 24.939], [6.714, 3.883, 22.932], [4.958, 1.029, 24.934], [7.923, 2.18, 17.6], [4.957, 2.47, 23.408], [6.714, 9.133, 22.926], [1.471, 1.581, 19.638], [1.456, 7.719, 23.406], [1.456, 6.281, 24.939], [8.457, 7.721, 23.407], [8.589, 6.713, 19.482], [3.334, 7.859, 19.264], [1.505, 10.426, 12.461], [3.338, 2.614, 19.452], [9.901, 8.415, 19.214], [10.207, 10.381, 24.512], [3.245, 9.276, 20.771], [1.491, 7.958, 21.032], [4.817, 0.204, 20.76], [3.208, 6.605, 23.125], [6.709, 10.384, 24.511], [10.209, 9.133, 22.925], [1.506, 0.06, 21.076], [6.633, 4.526, 20.95], [8.49, 5.34, 21.088], [1.456, 2.472, 23.416], [8.459, 2.474, 23.413], [3.206, 10.38, 24.511], [8.462, 3.839, 24.89], [7.807, 7.614, 14.684], [6.092, 8.695, 18.798], [3.206, 5.133, 24.516], [6.71, 1.355, 23.121], [8.393, 10.019, 17.309], [4.958, 6.281, 24.942], [8.46, 9.087, 24.882], [5.013, 6.683, 18.434], [3.206, 9.132, 22.924], [10.285, 0.446, 19.238], [6.431, 3.228, 19.36], [7.199, 3.928, 17.467], [10.009, 6.047, 15.167], [10.134, 9.068, 15.32], [5.078, 1.751, 19.601], [1.324, 6.706, 17.881], [2.56, 10.388, 17.156], [6.806, 0.554, 19.38], [1.928, 7.536, 13.837], [7.737, 4.59, 15.614], [1.918, 1.513, 17.304], [10.38, 2.935, 19.322], [2.082, 10.211, 15.159], [1.238, 9.196, 17.365], [8.721, 7.258, 17.353], [9.734, 8.777, 17.326], [1.677, 5.246, 21.003], [6.581, 6.243, 19.598], [5.046, 2.791, 21.337], [5.596, 3.436, 13.237], [4.22, 9.845, 16.73], [3.61, 5.3, 13.416], [8.447, 5.899, 14.604], [3.307, 5.428, 19.105], [8.321, 9.846, 14.47], [1.847, 6.574, 19.487], [1.136, 9.25, 13.958], [5.582, 4.911, 17.52], [8.825, 5.429, 12.85], [4.985, 8.238, 21.333]]}, "structure_after_r2SCAN": {"cell_angstrom": [10.5, 10.5, 30.0], "elements": "O Si Si Si O O O Si O O O O O O O Si O O Si Si O O Si O O Si O O Si O Si O Si O Si O O O Si O O O O O Si Si O O O Si O O O O Si O O Si O O O O O Si O Si O Si Si Si O O O O O Hf O Hf O O Hf Hf Hf Hf Hf O O O Hf O O O O Hf O Hf O O O O O O O O O O O O O Hf O Hf Hf O Hf Hf O O O O Hf Hf O O O Hf O O Hf O Hf Hf Hf O O O Hf O O O O Hf O O O Ta O O Ta O Mo O O O O O O O O Ta O O O O O O Mo O Mo Mo Ta O O O", "tags": "111010100110101011000100100011101000011111101111011010101000010100111010111121111111212121222221221212221222122122211111211122211122221122122121111111111111111111111111111111", "positions_angstrom": [[3.768, 10.123, 11.093], [7.109, 8.5, 10.205], [3.172, 6.147, 10.1], [6.634, 8.382, 7.316], [5.57, 0.879, 12.498], [3.826, 2.789, 8.631], [9.809, 0.629, 11.394], [9.465, 2.589, 8.084], [0.504, 2.255, 7.62], [9.181, 1.0, 14.455], [1.968, 6.675, 9.164], [0.215, 10.23, 7.577], [7.223, 6.891, 10.052], [9.564, 5.928, 5.896], [5.982, 8.929, 11.236], [0.152, 10.073, 5.942], [10.181, 3.348, 11.718], [8.532, 9.034, 10.636], [8.408, 1.641, 5.647], [4.251, 2.934, 7.091], [5.741, 6.997, 7.318], [4.813, 9.021, 13.492], [5.97, 5.375, 7.239], [7.142, 5.053, 6.175], [5.332, 2.799, 10.72], [5.689, 0.572, 5.909], [8.088, 7.968, 6.773], [10.138, 7.206, 8.207], [2.444, 0.559, 11.084], [1.242, 5.257, 12.734], [6.048, 5.796, 9.951], [8.391, 1.663, 7.282], [3.815, 3.064, 10.215], [6.766, 9.087, 8.758], [2.854, 0.858, 5.955], [1.548, 0.157, 5.283], [4.211, 0.313, 5.239], [1.451, 0.583, 9.777], [0.451, 7.106, 9.597], [7.078, 9.712, 15.449], [4.63, 6.501, 9.536], [5.734, 1.636, 17.682], [3.17, 4.546, 10.394], [4.683, 4.481, 6.792], [9.896, 9.488, 11.312], [2.542, 6.221, 12.912], [5.816, 5.279, 11.454], [9.182, 2.338, 9.614], [3.076, 2.492, 6.03], [6.113, 2.344, 12.078], [10.394, 5.865, 10.537], [6.43, 4.784, 8.675], [0.448, 8.515, 10.467], [9.149, 4.119, 7.687], [5.419, 5.063, 13.023], [2.651, 0.53, 7.565], [2.926, 6.907, 11.505], [9.586, 7.378, 6.673], [9.504, 0.503, 5.248], [8.792, 3.213, 5.248], [6.974, 1.133, 5.058], [2.88, 2.117, 11.141], [6.045, 9.573, 6.403], [5.03, 9.879, 12.124], [5.433, 1.809, 6.946], [8.686, 4.574, 6.193], [7.72, 2.292, 11.812], [9.21, 2.124, 11.199], [10.398, 4.949, 11.879], [1.196, 0.878, 8.199], [7.715, 9.916, 12.941], [10.424, 8.464, 5.776], [11.04, 6.127, 19.596], [9.082, 0.313, 20.953], [2.075, 2.998, 21.219], [5.995, 7.999, 14.793], [10.808, 1.635, 23.055], [3.908, 4.348, 20.777], [5.511, 7.447, 16.548], [9.003, 5.047, 18.281], [6.745, 10.385, 17.419], [10.85, 4.443, 20.782], [10.789, 9.783, 20.764], [7.233, 9.589, 20.708], [7.308, 5.414, 24.443], [8.877, 8.273, 21.07], [5.559, 9.366, 24.808], [5.426, 5.577, 21.016], [5.559, 7.998, 23.337], [3.399, 10.606, 18.886], [3.803, 4.164, 22.857], [7.307, 6.882, 23.049], [10.811, 4.163, 22.86], [10.807, 5.412, 24.446], [3.805, 1.634, 23.052], [9.221, 1.85, 19.467], [5.555, 4.117, 24.808], [2.06, 9.363, 24.809], [6.246, 6.121, 13.919], [10.806, 6.882, 23.053], [9.138, 3.027, 21.146], [2.06, 4.116, 24.82], [2.057, 1.305, 24.87], [9.057, 1.309, 24.869], [10.095, 9.057, 12.898], [9.054, 6.561, 24.867], [7.314, 4.161, 22.86], [5.558, 1.307, 24.862], [8.564, 2.368, 17.546], [5.558, 2.748, 23.336], [7.315, 9.411, 22.854], [2.049, 1.778, 19.551], [2.057, 7.997, 23.335], [2.056, 6.559, 24.867], [9.058, 8.0, 23.335], [9.191, 6.914, 19.411], [3.925, 8.006, 19.265], [1.684, 10.474, 12.407], [3.929, 2.765, 19.381], [10.443, 8.621, 19.147], [10.808, 10.66, 24.44], [3.817, 9.485, 20.694], [2.042, 8.204, 20.945], [5.359, 0.43, 20.669], [3.809, 6.883, 23.053], [7.31, 10.663, 24.439], [10.81, 9.412, 22.853], [2.094, 0.305, 21.002], [7.228, 4.759, 20.875], [9.098, 5.56, 21.01], [2.057, 2.75, 23.344], [9.06, 2.752, 23.342], [3.807, 10.659, 24.439], [9.063, 4.117, 24.819], [8.124, 7.664, 14.583], [6.604, 8.883, 18.735], [3.806, 5.412, 24.444], [7.311, 1.634, 23.05], [8.849, 10.223, 17.228], [5.559, 6.559, 24.87], [9.061, 9.366, 24.81], [5.56, 6.81, 18.469], [3.807, 9.411, 22.852], [10.856, 0.644, 19.147], [7.14, 3.36, 19.349], [7.779, 4.081, 17.424], [10.359, 6.148, 15.05], [10.501, 9.188, 15.239], [5.708, 1.964, 19.544], [1.921, 6.968, 17.802], [3.06, 10.56, 17.03], [7.375, 0.723, 19.316], [2.158, 7.529, 13.834], [8.122, 4.648, 15.522], [2.5, 1.699, 17.136], [10.972, 3.129, 19.256], [2.52, 10.226, 15.039], [1.681, 9.419, 17.251], [9.249, 7.466, 17.293], [10.215, 9.012, 17.27], [2.258, 5.504, 20.978], [7.216, 6.478, 19.552], [5.638, 3.049, 21.255], [5.779, 3.476, 13.225], [4.73, 10.036, 16.598], [3.833, 5.353, 13.368], [8.795, 5.97, 14.51], [3.779, 5.565, 18.982], [8.662, 9.903, 14.335], [2.395, 6.772, 19.413], [1.46, 9.289, 13.916], [6.152, 5.032, 17.613], [9.082, 5.43, 12.772], [5.581, 8.477, 21.27]]}, "run_times": ["melt and quench of 2 cells with the learned potential PET-MAD, 64 runs (174 atoms): 3,138 to 5,772 s each on 4 vCPUs (AMD EPYC, Intel Xeon).", "r²SCAN relaxation, 128 runs (174 atoms): 139 to 947 s each on 16 vCPUs (AMD EPYC, Intel Xeon).", "HSE06 single point, 4 runs (174 atoms): 534 to 1,585 s each on 16 vCPUs (AMD EPYC, Intel Xeon)."]}